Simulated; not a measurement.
{"formula": "Mg3BN3", "space_group": "P6_3/mmc", "property": "point defect", "of": {"defect": "Mg vacancy", "site": ["Mg", "4f", "1/3", "2/3", 0.1227]}, "method": {"name": "r²SCAN supercell at one k-point, searched from several starting structures in PBEsol, corrected for its size, and set against HSE06's band edges", "program": "VASP 6.6.1, with our DFT code for the band edges and the permittivity, and pydefect 0.10.1 for the correction", "known_error": "This sort of defect wasn't checked systematically, but donors' levels deeper than 0.1 eV were 0.4 eV from measured ones on average, and anion vacancies' 0.6 eV; formation energies were 0.5 eV off for Schottky and Frenkel pairs, nearly all in halides, and a like calculation of neutral oxygen vacancies was 0.8 eV off."}, "notes": ["At a charge of 0 or above, the vacancy's holes can bond the anions around it in many ways. So further starting structures brought those anions together, or moved one towards the empty site. The most promising new structures, if any, were also relaxed in r²SCAN, and count where it finds them clearly lower. A still lower one isn't ruled out.", "N₂ is taken as no richer than at 1000 K and 1 bar, and all else is at 0 K.", "The remaining notes are on the crystal's structure and ground state.", "The gap in r²SCAN is typically 20 to 30% too narrow, by our tests."], "caution": "Some of these results are doubtful; see the notes after them.", "values": {"host_band_gap_eV": 2.53, "stable_charges": [0, -1, -2], "transition_levels": [{"charges": "0/-1", "above_valence_band_eV": 0.39, "below_conduction_band_eV": 2.14}, {"charges": "-1/-2", "above_valence_band_eV": 1.69, "below_conduction_band_eV": 0.84}], "formation_energy_with_fermi_level_at_valence_band_top_eV": {"0": 4.54, "-1": 4.93, "-2": 6.62}, "formation_energy_with_fermi_level_in_mid_gap_eV": 3.66, "growth_for_these_energies": {"favours_the_defect": "most", "chemical_potentials_from_elements_at_0_K_eV": {"Mg": -0.85}, "in_equilibrium_with": ["the phases into which the crystal would decompose, in its place", "N₂ gas at 1000 K and 1 bar", "solid Mg₃N₂ from the Materials Project"]}, "opposite_growth": {"chemical_potentials_from_elements_at_0_K_eV": {"Mg": 0.0}, "in_equilibrium_with": ["the phases into which the crystal would decompose, in its place", "elemental Mg"], "adds_to_formation_energy_eV": 0.85}, "unpaired_electrons": {"0": 0, "-1": 1, "-2": 0}, "capture_of_a_carrier": {"charge_before": -2, "captures": "hole", "zero_phonon_line_eV": 1.69, "relaxation_energy_eV": 0.51, "mean_phonon_energy_meV": 59, "huang_rhys_factor": 8.6, "classical_barrier_to_nonradiative_capture_eV": 0.69, "emission_peak_if_radiative_eV": 1.18, "emission_width_at_300_K_eV": 0.45}}, "structure": {"cell": {"a": 3.535, "c": 16.006}, "sites": [["Mg", "2b", 0, 0, 0.25], ["Mg", "4f", "1/3", "2/3", 0.1227], ["B", "2a", 0, 0, 0], ["N", "2c", "1/3", "2/3", 0.25], ["N", "4e", 0, 0, 0.0837]], "relaxed_in": "r²SCAN", "starting_structure": "a measured one from the Crystallography Open Database"}, "ground_state": {"method": "r²SCAN", "program": "our DFT code", "energy_above_hull_meV_per_atom": 16, "magnetic_order": "none"}, "notes_on_the_results": {"notes": ["Charges from +2 to −2 were calculated, in a supercell of 126 atoms whose images lie 10.6 Å apart. There, at one mean-value k-point, away from Γ, VASP relaxed 24 defect structures with PBEsol, and then, with r²SCAN, the best at each charge that the defect held. A relaxation stops, often at its first step in the second functional, once it is predicted to gain under 4 meV more in the first or 8 meV in the second, and that gain is counted. One that runs out of steps may have up to 50 meV left. The size correction (after Kumagai and Oba) uses a static permittivity of 6.3 to 13.6 by axis. Of two sites it is on the one that is lowest at a charge of −2, by 1.85 eV in PBEsol. Its other charges were started only there, and on another site its levels may differ.", "Aligned by the mean electrostatic potential, HSE06's valence-band top lies 0.60 eV below r²SCAN's, and its conduction-band bottom 0.15 eV above r²SCAN's, whose gap is 1.78 eV with the supercell's settings. Unless it is said below, a deep level stays put while those edges move, so its depth changes by that edge's shift.", "At a charge of −2, its 4 nearest N (at first 2.04 to 2.13 Å away) move about 0.2 Å outwards. At a charge of −1, with one unpaired electron and 62% of the atoms' spin on one N, its 4 nearest N (at first 2.04 to 2.13 Å away) move about 0.2 Å outwards. At a charge of 0, its 4 nearest N (at first 2.04 to 2.13 Å away) move about 0.2 Å outwards.", "These energies put the crystal 16 meV per atom above its competing phases of other formulas, which is within the functional's error, so it is taken as level with them, which narrows the chemical potentials' range or fixes them.", "At a charge of −2 the defect can capture a hole from the valence-band top, which frees 1.69 eV. The atoms then move, by 1.3 amu^½ Å in mass-weighted distance, and give 0.51 eV to phonons, so the emission peaks at 1.18 eV. Of that relaxation, 0.22 eV is the correction for the cell's size, mostly for the ions' polarisation beyond it. The motion and its forces are only those within the cell. By the forces that set off that motion, the phonons' mean energy is 59 meV, and so the Huang–Rhys factor is 8.6. That makes the band 0.41 eV wide at half its height in the cold, and 0.45 eV at 300 K. The two states' parabolas cross 0.69 eV up, which is the classical barrier to capture without light. Any error in HSE06's gap passes into these energies. Stiff modes rule the phonons' mean energy, so the Huang–Rhys factor is a lower bound. The hole is taken from its band's edge, though by this method it first traps itself in this crystal, by perhaps 0.23 eV, which would lower the zero-phonon line by as much. In our tests in GaN, this method's emission peaks were 0.15 to 0.9 eV too low.", "With the Fermi level at the valence-band top, the formation energy is 5.68 eV at a charge of +2 and 5.84 eV at +1. By these runs those charges are never stable, and in a larger cell the defect may not keep them.", "The level (0/−1) lies inside r²SCAN's own valence band, and would leave the gap if it moved with that edge to HSE06's. HSE06 often makes so wide a gap too narrow, by a few tenths of an eV or, in the widest, by over 2 eV, so levels may lie further from one edge or both than is given, and one just inside the true gap may be missed. The edges' error also passes into the formation energies of charged states, and of those with a shallow or localised carrier.", "The remaining notes are on the crystal's structure and ground state.", "Only estimates put some other structures of this formula higher, so one may still be lower. They rest partly on a stored DFT result in our DFT code's r²SCAN+rVV10, shifted by a fit to the scale of our DFT code's r²SCAN, and partly on a structure that a learned potential relaxed, and DFT didn't."]}, "run_times": {"this_property": ["Our DFT code, r²SCAN single point (14 atoms, 98 k-points): 6 s on 4 vCPUs (AMD EPYC).", "Our DFT code, HSE06 single point (14 atoms, 98 k-points): 17 s on 16 vCPUs (AMD EPYC).", "Our DFT code, r²SCAN single point with band energies (14 atoms, 128 k-points, bands at 4 k-points): 8 s on 4 vCPUs (AMD EPYC).", "Our DFT code, r²SCAN DFPT Γ-point phonons, permittivity and Born charges with their ground state (14 atoms, 128 k-points, further k-points of its own for the field's response): 18 s on 16 vCPUs (AMD EPYC).", "pydefect, finite-size charge corrections, 21 runs: 2 to 4 s each on 4 vCPUs (AMD EPYC), summing to 54 s.", "Its runs, timed or not, include those on the perfect crystal, and any on an element, but not those behind its hull of competing phases."]}}